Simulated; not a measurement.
{"formula": "Tl3Cu3Ta2S8", "space_group": "C2", "property": "point defect", "of": {"defect": "Mg on Cu's site", "site": ["Cu", "4c", 0.1263, 0.2452, 0.6808]}, "method": {"name": "HSE06 supercell at one k-point, with the atoms held where r²SCAN+rVV10 left them after a search in PBEsol, and corrected for its size", "program": "VASP 6.6.1, with our DFT code for the band gap and the permittivities, and pydefect 0.10.1 for the correction"}, "notes": ["Charges from +1 to −3 were calculated, in a supercell of 64 atoms whose images lie 11.7 Å apart. There, at one mean-value k-point, away from Γ, VASP relaxed 22 defect structures with PBEsol, and then, with r²SCAN+rVV10, the best at each charge that the defect held. A relaxation stops, often at its first step in the second functional, once it is predicted to gain under 4 meV more in the first or 8 meV in the second, and that gain is counted. One that runs out of steps may have up to 50 meV left. The size correction (after Kumagai and Oba) uses a static permittivity of 13.4 to 18.8 by axis. Of two sites it is on the one that is lowest at a charge of +1, by 0.05 eV in PBEsol. Its other charges were started only there, and on another site its levels may differ.", "Each charge's spin was chosen at a k-point that splits degenerate levels, and in PBEsol unless another came close there, so a higher one may be the true one. Only the nearest neighbours are listed, so longer bonds may be left out.", "The remaining notes are on the crystal's structure and ground state.", "r²SCAN+rVV10 puts Cu's and Ag's filled d levels too high, so such a compound's gap is typically 0.6 to 1.1 eV too narrow, and can close.", "With spin–orbit coupling a gap in r²SCAN+rVV10 is usually too narrow, so it needn't be nearer the real one than the gap without."], "caution": "Some of these results are doubtful; see the notes after them.", "structure": {"cell": {"a": 19.234, "b": 5.514, "c": 7.237, "beta": 96.31}, "sites": [["Tl", "2a", 0, 0, 0], ["Tl", "4c", 0.1785, 0.5091, 0.2071], ["Cu", "2b", 0, 0.747, 0.5], ["Cu", "4c", 0.1263, 0.2452, 0.6808], ["Ta", "4c", 0.1317, 0.7449, 0.6911], ["S", "4c", 0.0383, 0.5094, 0.7564], ["S", "4c", 0.0945, 0.9798, 0.436], ["S", "4c", 0.1663, 1.0016, 0.9319], ["S", "4c", 0.2191, 0.4918, 0.6293]], "relaxed_in": "r²SCAN+rVV10", "starting_structure": "a calculated one from the Materials Project"}, "values": {"host_band_gap_eV": 2.62, "stable_charges": [1, 0, -1], "further_charges_may_be_stable": true, "transition_levels": [{"charges": "+1/0", "above_valence_band_eV": 2.31, "below_conduction_band_eV": 0.3}, {"charges": "0/-1", "above_valence_band_eV": 2.6, "below_conduction_band_eV": 0.02}]}, "ground_state": {"method": "r²SCAN+rVV10", "program": "our DFT code", "energy_above_hull_meV_per_atom": 0, "magnetic_order": "none"}, "notes_on_the_results": {"notes": ["VASP then ran HSE06 on five of the defect's structures and on the perfect cell, with the atoms held. Those are the states that were stable in r²SCAN or might become so, and the hybrid hasn't tested any other charge. The valence-band top is the perfect cell's highest level, moved by r²SCAN's step from its k-point to the true top, and the gap of 2.6 eV is HSE06's by our DFT code. These values leave out spin–orbit coupling, which narrows the ground state's gap by 0.22 eV.", "As the Fermi level rises through the gap, the defect's charge goes from +1 to 0, then −1. (+1/0) lies 2.31 eV above the valence-band top and 0.30 eV below the conduction-band bottom. (0/−1) lies 2.60 eV above the valence-band top and 0.02 eV below the conduction-band bottom.", "Counting from the valence-band top, the study from r²SCAN+rVV10's energies, in the same gap, has (+1/0) at 2.12 eV. That study's energy at a charge of 0 isn't plain r²SCAN's, whose self-interaction tends to spread a carrier. The trapped electron's energy is taken from its orbital, as calculated in the same structure without that carrier.", "At a charge of +1, it has 4 S at 2.42 to 2.47 Å and 2 Ta at 2.96 Å, where Cu had 4 S at 2.31 to 2.34 Å and 2 Ta at 2.76 Å. At a charge of 0, with one unpaired electron and 76% of the atoms' spin on one Ta, it has 4 S at 2.39 to 2.47 Å and 1 Ta at 2.92 Å, where Cu had 4 S at 2.31 to 2.34 Å and 2 Ta at 2.76 Å (of which 1 Ta is now 2.99 Å away). At a charge of −1, with two unpaired electrons and 77% of the atoms' spin on two Ta, it has 4 S at 2.40 to 2.46 Å and 1 Ta at 2.89 Å, where Cu had 4 S at 2.31 to 2.34 Å and 2 Ta at 2.76 Å (of which 1 Ta is now 2.97 Å away).", "With self-interaction taken out, the study in r²SCAN traps an electron 0.49 eV from the conduction-band bottom, at a charge of 0. Methods can differ by half an eV or more on such a carrier, even on one structure.", "No starting structure put a second electron into the first one's distortion, so a state with two may lie lower than any here, which would deepen its level or add one.", "The level (0/−1) lies so near the conduction-band bottom that the charge −1 may not be stable. In such a compound of Tl, HSE06's gap may be too wide as well as too narrow, and the levels' depths err with it."], "on_the_method": {"known_error": "Twenty donors' levels were 0.13 eV from measured ones on average, but the eight deeper than 0.1 eV were 0.3 off and the worst 1.2."}}, "run_times": {"this_property": ["Our DFT code, r²SCAN single point (16 atoms, 30 k-points): 19 s on 4 vCPUs (AMD EPYC).", "Our DFT code, r²SCAN single point (16 atoms, 135 k-points): 12 s on 16 vCPUs (AMD EPYC).", "Our DFT code, r²SCAN single point with band energies, 2 runs (16 atoms, 30 k-points): 11 s (bands at 27 k-points) and 27 s (bands at 79 k-points) on 16 vCPUs (AMD EPYC).", "Our DFT code, HSE06 single point with band energies (16 atoms, 30 k-points, bands at 2 k-points): 3.1 min on 16 vCPUs (Intel Xeon).", "Our DFT code, r²SCAN single point with band energies (16 atoms, 48 k-points, bands at 4 k-points): 36 s on 4 vCPUs (Intel Xeon).", "Our DFT code, r²SCAN DFPT Γ-point phonons, permittivity and Born charges with their ground state (16 atoms, 48 k-points, further k-points of its own for the field's response): 2.4 min on 16 vCPUs (Intel Xeon).", "Our DFT code, r²SCAN DFPT Γ-point phonons with their ground state (16 atoms, 162 k-points): 4.1 min on 16 vCPUs (Intel Xeon).", "pydefect, finite-size charge corrections, 33 runs: 2 to 5 s each on 4 vCPUs, summing to 95 s.", "Its runs, timed or not, include those on the perfect crystal, and the semilocal search for the defect's structures."]}}